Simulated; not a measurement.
{"formula": "Cs2PbGeBr6", "space_group": "Fm-3m", "property": "effective masses", "method": {"name": "r²SCAN+rVV10 without spin–orbit coupling or phonons, as the bare bands' conductivity masses, averaged over each edge's carriers at 300 K", "program": "The DFT code and BoltzTraP2 26.3.1"}, "notes": ["The distance to the next band is the least at one k-point, among the states within 0.1 eV of the edge.", "Spin–orbit coupling on its heavy atoms can change the masses markedly.", "The remaining notes are on the crystal's structure and ground state.", "Without spin–orbit coupling, the gap in r²SCAN+rVV10 of a compound of Pb, Bi or Po can be far wider than the real one, as it is in PbTe and Bi₂Te₃.", "With spin–orbit coupling a gap in r²SCAN+rVV10 is usually too narrow, so it needn't be nearer the real one than the gap without."], "caution": "Some of these results are doubtful; see the notes after them.", "structure": {"cell": {"a": 11.365}, "sites": [["Cs", "8c", 0.25, 0.25, 0.25], ["Pb", "4a", 0, 0, 0], ["Ge", "4b", 0.5, 0.5, 0.5], ["Br", "24e", 0.2588, 0, 0]], "relaxed_in": "r²SCAN+rVV10", "starting_structure": "a calculated one from the Alexandria database"}, "values": {"electron_mass_mₑ": 0.24, "electron_density_of_states_mass_mₑ": 0.8, "effective_density_of_conduction_states_at_300_K_per_cm3": 1.8e+19, "conduction_bottom_at": "Γ", "distance_to_the_next_conduction_band_eV": 0.0, "hole_mass_mₑ": 0.12, "hole_density_of_states_mass_mₑ": 0.11, "effective_density_of_valence_states_at_300_K_per_cm3": 9.3e+17, "valence_top_at": "Γ", "distance_to_the_next_valence_band_eV": 2.02}, "ground_state": {"method": "r²SCAN+rVV10", "program": "dft", "energy_above_hull_meV_per_atom": 22, "magnetic_order": "none"}, "notes_on_the_results": {"notes": ["Three bands meet at the conduction bottom, to within 5 meV."], "on_the_method": {"known_error": "Spin–orbit coupling takes much of this crystal's gap, so these masses can be far off, which our tests don't cover."}}, "run_times": {"this_property": ["r²SCAN+rVV10 single point with band energies (10 atoms, 3×3×3 k-mesh, bands at 10 k-points): 8 s on 4 vCPUs (Intel Xeon).", "r²SCAN+rVV10 single point with band energies, 5 runs (10 atoms, 3×3×3 k-mesh): from 9 s (bands at 48 k-points) to 23 s (bands at 320 k-points) on 16 vCPUs (Intel Xeon), summing to 75 s.", "BoltzTraP2, band interpolation and Boltzmann transport (10 atoms, 4 bands, 335 irreducible k-points): 6 s on 4 vCPUs (Intel Xeon).", "Together these used 21 vCPU-minutes."]}}